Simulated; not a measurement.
{"material": "amorphous Ge₂₇Se₄₈S₂₅", "family": "selector and phase-change alloys", "design": {"base": "Se", "second": "Ge", "second_percent": 27, "third": "S", "third_percent": 25, "fourth": null, "fourth_percent": 0}, "nominal_atomic_percent": {"Ge": 27.0, "S": 25.0, "Se": 48.0}, "method": "One cell of this glass, which learned potentials quenched from the melt and DFT then relaxed. One cell's values scatter about the glass's. The melts were cooled under a load, which was chosen to bring six trial glasses near their measured densities. So fast a quench leaves more disorder than a real glass has, and the composition may really crystallise or unmix. VASP then calculated the cells in r²SCAN+rVV10 at one k-point, without spin. A cell counts as relaxed if no force is over 0.15 eV/Å. A learned potential proposes how the ions follow a strain or a field, and directions in which it slides are pinned. That can leave one cell's modulus a fifth too high. The moduli are Voigt's averages, an upper bound. Neighbours are counted within 0.4 Å of the sum of their covalent radii but not across four-membered rings, and their means are over the atoms. The mean bond length averages each kind of bond's median. The formation energy is from the elements' crystals and molecules, whose runs had their own cutoff and k-meshes, with no correction. The electrons' responses are plain r²SCAN's. The spectrum is of independent electrons on a finer mesh, with the empty bands raised by HSE06's shift. Tauc's line is fitted where α is 100,000 to 400,000 per cm. The index is at 1550 nm, from that spectrum alone. The index leaves out the defects' absorption, below the Tauc gap or under 0.25 eV in r²SCAN. A nearly gapless cell's index can be a fifth from the others'.", "check_against_measurements": {"summary": "Against measurements on chalcogenide films and glasses, this method's mean error, and its root-mean-square error in a change, were: density 3% low and 4% (32 cases, and 1 with no value); Young's modulus 14% low and 20% (32 cases); index 7% high and 11% (18 cases); dielectric constant κ 4% high and 24% (8 cases, and 2 with no value); Tauc gap 22% low and 29% (27 cases). Over amorphous materials of all sorts, they were 1% high and 2% for 50 bond lengths, and 1% high and 13% for 53 coordination numbers. Between like materials the Tauc gap did no better than predicting no change. There were too few cases to judge dielectric constant κ. No formation energy or thermal conductivity was compared.", "properties": {"density": {"bar": "met", "least_change_taken_as_resolved": "10%"}, "Young's modulus": {"bar": "missed, with an error in a change of 20%, against a bar of 13% and 44% for predicting no change", "least_change_taken_as_resolved": "22%"}, "refractive index": {"bar": "missed, with an error in a change of 11%, against a bar of 3.5% and 22% for predicting no change", "least_change_taken_as_resolved": "13%"}, "mean bond length": {"bar": "missed, with an error in a change of 2.7% among films, against a bar of 2% and 22% for predicting no change", "least_change_taken_as_resolved": "4%"}, "mean coordination number": {"bar": "missed, with an error in a change of 13% (15% among films), against a bar of 10% and 69% for predicting no change", "least_change_taken_as_resolved": "17%"}}, "failed": {"Tauc gap, between like materials": "an error in a change of 29%, against a bar of 9% and 24% for predicting no change"}}, "atoms_in_the_cell": {"Ge": 27, "S": 25, "Se": 48}, "density_g_per_cm3": 3.542, "youngs_modulus_gpa": 12.266, "mean_coordination": 2.54, "mean_bond_length_angstrom": 2.322, "formation_energy_ev_per_atom": -0.173, "bulk_modulus_gpa": 9.148, "shear_modulus_gpa": 4.805, "failures": [], "structure_from_the_learned_potential": {"cubic_cell_side_angstrom": 14.567, "positions_angstrom": {"Ge": [[8.511, 14.262, 12.743], [14.442, 4.809, 4.143], [10.753, 13.764, 6.191], [2.886, 8.922, 14.15], [5.23, 9.308, 12.436], [11.62, 6.792, 11.202], [7.205, 11.537, 10.9], [7.712, 3.12, 12.699], [0.703, 13.262, 10.032], [11.266, 4.279, 4.885], [0.345, 7.903, 6.081], [0.459, 13.925, 12.934], [13.739, 12.188, 7.235], [9.078, 13.856, 9.261], [9.07, 8.802, 12.123], [6.099, 11.268, 3.82], [11.735, 8.055, 14.372], [14.333, 10.429, 0.282], [12.176, 5.056, 1.301], [6.292, 5.865, 7.724], [8.511, 5.331, 5.071], [13.311, 6.898, 8.914], [5.041, 3.994, 9.605], [10.295, 2.224, 14.433], [5.022, 8.06, 2.594], [0.028, 13.382, 1.417], [7.008, 8.502, 5.592]], "S": [[3.394, 13.43, 3.732], [9.304, 0.883, 6.149], [12.892, 9.128, 1.406], [10.553, 12.882, 4.132], [8.49, 3.449, 0.189], [1.333, 12.05, 6.726], [4.685, 2.009, 8.643], [13.019, 6.942, 12.94], [12.448, 5.135, 9.968], [4.402, 3.729, 11.737], [5.349, 10.35, 10.499], [7.298, 7.841, 7.709], [6.801, 1.096, 12.418], [10.123, 13.976, 11.219], [10.134, 5.064, 6.629], [4.25, 10.652, 13.934], [6.939, 13.252, 9.517], [7.166, 4.623, 9.376], [9.475, 6.66, 11.64], [10.494, 6.416, 0.723], [9.772, 0.046, 0.014], [12.129, 8.519, 9.891], [13.791, 14.014, 3.397], [0.931, 6.896, 9.277], [10.588, 9.725, 13.505]], "Se": [[10.071, 12.209, 7.834], [1.414, 8.695, 8.06], [5.932, 6.072, 1.713], [14.137, 0.541, 11.12], [6.024, 4.789, 12.783], [13.264, 3.08, 5.353], [14.38, 5.318, 0.474], [12.45, 6.084, 3.531], [6.724, 13.393, 2.964], [1.964, 13.758, 8.057], [3.383, 3.374, 5.032], [11.919, 2.683, 1.531], [3.758, 11.306, 4.379], [0.693, 3.83, 2.124], [2.077, 12.62, 11.874], [13.632, 11.662, 9.544], [12.833, 6.928, 6.632], [14.387, 9.756, 4.689], [9.519, 3.301, 11.095], [3.794, 4.929, 1.68], [0.782, 9.258, 13.121], [12.609, 10.468, 6.064], [2.709, 8.165, 1.833], [1.708, 1.832, 5.876], [1.605, 6.189, 4.998], [13.194, 12.534, 14.104], [2.656, 1.82, 9.472], [4.705, 8.14, 4.972], [4.405, 2.735, 1.524], [6.533, 9.78, 2.022], [9.364, 1.447, 8.304], [1.269, 2.922, 7.874], [1.32, 11.427, 1.758], [11.404, 2.99, 12.505], [12.972, 14.411, 6.757], [4.613, 13.547, 1.911], [7.168, 8.407, 13.441], [7.413, 12.203, 13.185], [6.385, 4.644, 5.717], [11.655, 14.519, 3.135], [3.722, 7.492, 12.451], [9.418, 3.815, 3.484], [7.48, 10.812, 5.689], [4.903, 2.161, 3.834], [8.568, 7.493, 4.119], [9.017, 10.166, 10.208], [4.042, 5.799, 8.426], [1.103, 0.591, 0.266]]}}, "structure_relaxed_by_dft": {"cubic_cell_side_angstrom": 14.537, "positions_angstrom": {"Ge": [[8.507, 14.217, 12.71], [14.392, 4.714, 4.16], [10.83, 13.656, 6.184], [2.76, 8.98, 14.138], [5.182, 9.296, 12.447], [11.644, 6.738, 11.22], [7.224, 11.487, 10.892], [7.685, 3.092, 12.66], [0.773, 13.612, 10.014], [11.213, 4.156, 4.888], [0.237, 7.929, 6.036], [0.088, 0.015, 12.906], [13.707, 12.19, 7.415], [9.086, 13.821, 9.238], [9.073, 8.761, 12.168], [6.089, 11.277, 3.708], [11.758, 7.93, 14.42], [14.169, 10.436, 0.533], [12.179, 4.93, 1.268], [6.296, 5.893, 7.655], [8.464, 5.27, 4.989], [13.286, 6.834, 8.89], [5.041, 3.947, 9.461], [10.256, 2.178, 14.415], [4.943, 8.03, 2.537], [0.145, 13.346, 1.492], [7.009, 8.482, 5.458]], "S": [[3.419, 13.464, 3.788], [9.348, 0.797, 6.089], [12.909, 8.832, 1.555], [10.745, 12.681, 4.158], [8.434, 3.396, 0.194], [1.291, 11.927, 6.788], [4.73, 2.034, 8.42], [13.056, 6.862, 12.95], [12.399, 5.07, 9.941], [4.396, 3.634, 11.6], [5.379, 10.293, 10.485], [7.342, 7.852, 7.584], [6.783, 1.068, 12.338], [10.137, 13.957, 11.203], [10.055, 5.006, 6.583], [4.199, 10.668, 13.915], [6.945, 13.201, 9.507], [7.172, 4.664, 9.312], [9.484, 6.627, 11.631], [10.479, 6.233, 0.649], [9.727, 0.006, 0.042], [12.206, 8.487, 9.938], [13.855, 14.185, 3.436], [0.955, 6.813, 9.156], [10.576, 9.622, 13.614]], "Se": [[10.042, 12.142, 7.841], [1.327, 8.689, 8.027], [5.896, 6.066, 1.63], [14.472, 1.231, 10.485], [5.966, 4.742, 12.651], [13.226, 3.012, 5.417], [14.445, 5.204, 0.577], [12.382, 5.935, 3.527], [6.66, 13.365, 2.757], [2.048, 13.703, 7.947], [3.492, 3.453, 4.915], [11.958, 2.558, 1.482], [3.779, 11.323, 4.354], [0.601, 3.61, 2.174], [1.871, 13.125, 12.022], [13.644, 11.937, 9.747], [12.724, 6.899, 6.624], [14.099, 9.847, 4.783], [9.491, 3.258, 11.059], [3.809, 4.849, 1.502], [0.667, 9.455, 13.192], [12.488, 10.406, 6.415], [2.632, 8.085, 1.815], [1.701, 2.001, 5.692], [1.521, 6.21, 4.956], [12.954, 12.425, 0.056], [2.613, 1.833, 9.353], [4.692, 8.119, 4.927], [4.455, 2.664, 1.431], [6.461, 9.728, 1.941], [9.357, 1.419, 8.218], [1.307, 3.012, 7.729], [1.263, 11.282, 2.004], [11.362, 2.893, 12.47], [12.972, 14.402, 6.832], [4.442, 13.619, 1.858], [7.124, 8.311, 13.405], [7.402, 12.164, 13.179], [6.336, 4.609, 5.663], [11.696, 14.416, 3.168], [3.621, 7.525, 12.447], [9.375, 3.681, 3.465], [7.548, 10.782, 5.526], [4.936, 2.125, 3.759], [8.542, 7.413, 3.982], [9.073, 10.13, 10.254], [4.052, 5.847, 8.362], [1.558, 0.391, 0.575]]}}, "run_times": ["melt and quench on a learned NEP in LAMMPS, and an anneal on PET-MAD-S 1.6, 6 runs (100 atoms): 729 to 767 s each on 4 vCPUs (Intel Xeon).", "r²SCAN+rVV10 relaxation in VASP, 6 runs (100 atoms): 527 to 2,595 s each on 16 vCPUs (AMD EPYC, Intel Xeon).", "r²SCAN response to a field in VASP, 4 runs (100 atoms): 2,107 to 4,381 s each on 16 vCPUs (AMD EPYC, Intel Xeon).", "r²SCAN+rVV10 force constants in VASP, 4 runs (100 atoms): 583 to 1,282 s each on 16 vCPUs (AMD EPYC, Intel Xeon).", "r²SCAN+rVV10 elastic constants in VASP, 6 runs (100 atoms): 1,134 to 1,861 s each on 16 vCPUs (AMD EPYC).", "HSE06 levels in VASP, 4 runs (100 atoms): 158 to 220 s each on 16 vCPUs (AMD EPYC, Intel Xeon).", "r²SCAN optical spectrum in VASP, 4 runs (100 atoms): 416 to 728 s each on 16 vCPUs (AMD EPYC, Intel Xeon)."]}